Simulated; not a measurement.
{"formula": "AgCuAl2S4", "space_group": "I-42m", "property": "Pockels effect", "method": {"name": "r²SCAN perturbation theory for χ⁽²⁾, the Raman tensors, the Born charges and the vibrations at Γ, in a clamped cell at 0 K and at low optical frequency", "program": "The DFT code for χ⁽²⁾, the Raman tensors and the refractive indices for the vibrations, the Born charges and the clamped permittivity for the crystal's structure, with our own scripts for combining those by Veithen, Gonze and Ghosez's formula", "known_error": "In our tests on ten bulk crystals with gaps over 1.5 eV in r²SCAN, a main entry was typically 16% from the measured one and 0.6 to 1.3 times it, but three or four times off against films of AlN and GaN, and other entries were rougher."}, "notes": ["r is in Voigt's notation, with x, y and z along a, b and c. Symmetry gives the entries that aren't listed, and all change sign in the inverted crystal.", "Each largest value is over all polarisations of the light and directions of the field. The field's sense, which isn't given, is the one that makes r positive, and its parts' signs follow that.", "A field E changes the refractive index n by −n³rE/2.", "Copper's filled 3d levels lie too high in r²SCAN, which often makes the gap far too narrow, so the electrons' response may be several times too large.", "A direction in square brackets is a lattice vector's.", "The remaining notes are on the crystal's structure and ground state.", "r²SCAN puts Cu's and Ag's filled d levels too high, so such a compound's gap is typically 0.6 to 1.1 eV too narrow, and can close."], "structure": {"cell": {"a": 5.307, "c": 11.192}, "sites": [["Ag", "2a", 0, 0, 0], ["Cu", "2b", 0, 0, 0.5], ["Al", "4d", 0, 0.5, 0.25], ["S", "8i", 0.2329, 0.2329, 0.3651]], "relaxed_in": "r²SCAN", "starting_structure": "a calculated one from the Alexandria database"}, "values": {"largest_r_pm_per_V": 0.4, "largest_n3r_pm_per_V": 5.2, "largest_n3r_over_the_permittivity_along_the_field_pm_per_V": 0.7, "of_the_largest_r": {"light_polarised": "along [110]", "field": "along c", "electrons_part_pm_per_V": 0.65, "ions_part_pm_per_V": -0.25, "clamped_permittivity_along_the_field": 7.45, "vibrations_that_give_most": [{"frequency_cm-1": 176, "part_pm_per_V": -0.28, "kinetic_energy": "41% on Cu, 32% on S, 14% on Ag and 13% on Al"}, {"frequency_cm-1": 313, "part_pm_per_V": 0.05, "kinetic_energy": "89% on S"}, {"frequency_cm-1": 74, "part_pm_per_V": -0.04, "kinetic_energy": "52% on Ag, 35% on Cu and 12% on S"}]}, "r_pm_per_V": {"r63": -0.4, "r41": 0.08}, "electrons_parts_pm_per_V": {"r63": -0.65, "r41": -0.6}, "ions_parts_pm_per_V": {"r63": 0.25, "r41": 0.69}, "refractive_indices_for_light_polarised": {"across c": 2.349, "along c": 2.441}}, "ground_state": {"method": "r²SCAN", "program": "dft", "energy_above_hull_meV_per_atom": 39, "magnetic_order": "none"}, "notes_on_the_results": {"notes": ["The electrons' response keeps r²SCAN's own gap, which is about 1.8 eV on its k-mesh, though a mesh can miss the band edges. The cell is clamped, as above its acoustic resonances, so the part that a piezoelectric strain adds is left out.", "The product n³r is largest for about the same light and field as r.", "The ratio of n³r to the clamped permittivity along the field is largest for about the same light and field as r.", "The structure was relaxed with older ones. The vibrations and the Born charges have the older ones too."]}, "run_times": {"this_property": ["r²SCAN DFPT Γ-point phonons, permittivity and Born charges with their ground state (8 atoms, 5×5×5 k-mesh, further k-points of its own for the field's response): 32 s on 16 vCPUs (AMD EPYC).", "r²SCAN DFPT Raman tensors and χ⁽²⁾ with their ground state (8 atoms, 5×5×5 k-mesh, further k-points of its own for the field's response): 3.9 min on 16 vCPUs (Intel Xeon).", "Together these used 71 vCPU-minutes."]}}